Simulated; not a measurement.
{"formula": "Mo3Si", "space_group": "Pm-3n", "property": "relaxed structure and ground state", "method": {"name": "r²SCAN+D3", "program": "dft", "in_general": "The crystal is relaxed with density functional theory in a plane-wave PAW code, using r²SCAN+D3, with spin. That is r²SCAN, a meta-GGA functional, with the D3(BJ) correction for dispersion forces. DFT starts from a learned potential's guess (PET-MAD or PET-OMat) where that lies near the starting structure, and from the starting structure too where the guess goes far. A few collinear magnetic orders are tried wherever a moment survives, and the relaxation keeps the starting symmetry unless such an order lowers it. All this is at 0 K, for perfectly ordered crystals, without zero-point energy, spin–orbit coupling or a Hubbard U. D3 adds an attraction between pairs of atoms, whose strength goes by their elements and their numbers of neighbours. It is used with Becke–Johnson damping and without its three-body term. D4 has one, but its pair terms differ too, since they depend on charges and have other fitted numbers. In the binding between layers, chains or molecules, that difference outweighed the triples in about half of 38 crystals that we compared. For some elements the pairs' strength can change abruptly with the number of neighbours, which put steps of up to 75 meV per atom in the energies of their measured crystals as we scaled the cells. Such steps turned up with Cr, Mn, Fe, Co, Ni, Ge, Mo, Tc, Ru, Pd, In, Sn, W, Re, Tl and Pb, though seldom with some of them."}, "notes": ["The dispersion term of r²SCAN+D3 can change abruptly with an atom's number of neighbours. As we scaled measured crystals' cells, this put steps of up to 13 meV per atom in the energies of some with Mo. We didn't check this crystal or its elements' references for such a step. One could make its cell and energy wrong."], "structure": {"cell": {"a": 4.863}, "sites": [["Mo", "6c", 0.25, 0, 0.5], ["Si", "2a", 0, 0, 0]], "relaxed_in": "r²SCAN+D3", "starting_structure": "a measured one from the Crystallography Open Database", "before_relaxation": {"space_group": "Pm-3n", "cell": {"a": 4.889}, "sites": [["Mo", "6c", 0.25, 0, 0.5], ["Si", "2a", 0, 0, 0]]}}, "values": {"volume_Å3_per_atom": 14.38, "density_g_per_cm3": 9.12, "formation_energy_eV_per_atom": -0.359, "band_gap_eV": 0.0, "magnetic_order": "none"}, "measured": ["Measured at an unlisted temperature: a = 4.889 Å (Dopovidi Akademii Nauk Ukrains'koi RSR, Seriya A: Fiziko-Tekhnichni ta Matematichni Nauki, page 553, 1970; COD 1539541). The relaxed volume is 1.6% smaller."], "notes_on_the_results": {"notes": ["Relaxed Mo₃Si: space group Pm-3n, 8 atoms in the primitive cell, 14.38 Å³ per atom, 9.12 g/cm³", "Neighbours: Mo has 10 Mo (2 at 2.43 and 8 at 2.98 Å) and 4 Si at 2.72 Å. Si has 12 Mo at 2.72 Å [icosahedron].", "Formation energy: −0.359 eV per atom, from bcc Mo (space group Im-3m) and Si (space group Fd-3m).", "Magnetism: no moments. No lower state came from starting with parallel spins.", "Band gap (r²SCAN+D3): none, so it is a metal. The density of states at the Fermi level, averaged over about 0.1 eV, is 0.43 per eV per atom."]}, "run_times": {"this_calculation": ["r²SCAN+D3 single point, 5 runs (8 atoms): from 4 s (5×5×5 k-mesh, spin-polarised) to 13 s (7×7×7 k-mesh, spin-polarised, light settings) on 4 vCPUs (Intel Xeon), summing to 32 s.", "r²SCAN+D3 relaxation (8 atoms, 500 k-points, 5 steps): 7 s on 4 vCPUs (Intel Xeon).", "r²SCAN+D3 single point with band energies (8 atoms, 500 k-points, bands at 85 k-points): 8 s on 4 vCPUs (Intel Xeon).", "s-dftd3, D3 dispersion energies at several volumes (8 atoms): 1 s on 4 vCPUs (AMD EPYC).", "Together these used 3.2 vCPU-minutes."]}}